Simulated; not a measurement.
{"formula": "YPtAs", "space_group": "P6_3/mmc", "property": "Seebeck coefficient against doping and temperature", "of": {"carriers": "electrons"}, "method": {"name": "Boltzmann equation at a constant relaxation time, on r²SCAN's bands with spin–orbit coupling", "program": "The DFT code and BoltzTraP2 26.3.1", "known_error": "In our tests on six undoped semimetals at 300 K, it had the wrong sign in four, and missed the measured coefficients by 9 to 177 μV/K. In later tests with the DFT code on ScAs and WSi₂, whose bands overlap by over 1 eV, it had the right signs, and missed their small coefficients by up to 7 μV/K. Our only test on a doped crystal whose bands overlap by over 0.1 eV in r²SCAN was Cu₃SbSe₄, which is really a semiconductor, and there it missed measured coefficients by up to 340 μV/K. Our checks add no k-points between the lines that a note describes, so a value can occasionally be off by several times what they show, above all where many bands cross near an edge, as in a supercell."}, "notes": ["Each mass is that of one parabolic band with as many electrons and the same conductivity or Seebeck coefficient. Those are of the electrons alone, and count the undoped crystal's own among them.", "The values without an axis are for grains of all orientations side by side.", "While one sign of carrier conducts, the coefficient depends on how the relaxation time changes with energy, and not on its length. The second set of values has scattering in proportion to the density of states, which in doped crystals missed measurements by more, nearly always falling short, and sometimes had the wrong sign. Among undoped semimetals it had the measured sign in CoSi, NbP, NbAs, TaAs and ScAs, but on r²SCAN's bands not in Fe₂VAl.", "Doping only moves the Fermi level in the static crystal's bands, which is crude at 10²¹ per cm³. Phonon drag and polarons are left out, and whether the crystal can be so doped or so heated isn't calculated."], "caution": "Some of these results are doubtful; see the notes after them.", "values": {"net_doping_per_cm3": [1e+18, 1e+19, 1e+20, 1e+21], "seebeck_coefficient_microvolt_per_K": {"300 K": [-7, -7, -7, -4], "600 K": [-12, -12, -12, -8], "900 K": [-14, -14, -14, -10]}, "seebeck_coefficient_with_scattering_by_density_of_states_microvolt_per_K": {"300 K": [-9, -9, -9, -6], "600 K": [-10, -10, -10, -7], "900 K": [-8, -8, -8, -4]}, "seebeck_coefficient_by_axis_microvolt_per_K": {"a": {"300 K": [4, 4, 4, 5], "600 K": [11, 11, 11, 11], "900 K": [19, 19, 18, 17]}, "c": {"300 K": [-21, -21, -20, -12], "600 K": [-40, -40, -38, -25], "900 K": [-54, -54, -52, -36]}}, "conductivity_over_relaxation_time_1e18_per_ohm_m_s": {"300 K": [180, 180, 180, 190], "600 K": [170, 170, 180, 190], "900 K": [170, 170, 170, 180]}, "conductivity_over_relaxation_time_by_axis_1e18_per_ohm_m_s": {"a": {"300 K": [140, 140, 140, 130], "600 K": [140, 140, 140, 130], "900 K": [140, 140, 140, 130]}, "c": {"300 K": [250, 250, 250, 300], "600 K": [240, 240, 240, 290], "900 K": [230, 230, 240, 280]}}, "undoped_seebeck_coefficient_microvolt_per_K": {"300 K": -7, "600 K": -12, "900 K": -14}, "undoped_seebeck_coefficient_with_scattering_by_density_of_states_microvolt_per_K": {"300 K": -9, "600 K": -10, "900 K": -8}, "undoped_seebeck_coefficient_by_axis_microvolt_per_K": {"a": {"300 K": 4, "600 K": 11, "900 K": 19}, "c": {"300 K": -21, "600 K": -40, "900 K": -54}}, "undoped_conductivity_over_relaxation_time_1e18_per_ohm_m_s": {"300 K": 180, "600 K": 170, "900 K": 170}, "undoped_conductivity_over_relaxation_time_by_axis_1e18_per_ohm_m_s": {"a": {"300 K": 140, "600 K": 140, "900 K": 140}, "c": {"300 K": 250, "600 K": 240, "900 K": 230}}, "undoped_carriers_of_each_sign_per_cm3": {"300 K": 1.6e+21, "600 K": 1.6e+21, "900 K": 1.7e+21}, "fermi_level_above_the_conduction_band_bottom_eV": {"300 K": [0.41, 0.41, 0.42, 0.49], "600 K": [0.41, 0.41, 0.42, 0.49], "900 K": [0.41, 0.41, 0.42, 0.49]}, "conductivity_mass_in_electron_masses": {"300 K": [0.46, 0.46, 0.47, 0.54], "600 K": [0.48, 0.48, 0.49, 0.55], "900 K": [0.51, 0.51, 0.52, 0.58]}, "seebeck_mass_in_electron_masses": {"300 K": [1.0, 1.0, 1.0, 0.78], "600 K": [0.99, 0.99, 0.97, 0.81], "900 K": [0.95, 0.95, 0.94, 0.83]}, "highest_power_factor_over_relaxation_time_1e10_W_per_m_K2_s": {"300 K": 0.98, "600 K": 2.7, "900 K": 3.3}, "doping_at_that_power_factor_per_cm3": {"300 K": 1e+17, "600 K": 1e+17, "900 K": 1e+17}, "seebeck_coefficient_at_that_power_factor_microvolt_per_K": {"300 K": -7, "600 K": -12, "900 K": -14}, "overlap_of_these_bands_eV": 1.2}, "structure": {"cell": {"a": 4.268, "c": 15.354}, "sites": [["Y", "2a", 0, 0, 0], ["Y", "2b", 0, 0, 0.25], ["Pt", "4f", "1/3", "2/3", 0.1346], ["As", "4f", "1/3", "2/3", 0.6172]], "relaxed_in": "r²SCAN", "starting_structure": "a calculated one from the Materials Project"}, "ground_state": {"method": "r²SCAN", "program": "dft", "energy_above_hull_meV_per_atom": 0, "magnetic_order": "none"}, "notes_on_the_results": {"notes": ["The undoped crystal's own electrons and holes change the coefficient by 10 μV/K or more up to 10²¹ per cm³ at 300 K, up to 10²¹ at 600 K and up to 10²¹ at 900 K, and the second set's often at heavier doping and lower temperature too. Those values hang on the overlap, and on giving electrons and holes the same relaxation time. r²SCAN can close a real gap.", "The bands have an overlap of 1.20 eV, against an overlap of 1.34 eV without spin–orbit coupling. A narrow gap or an overlap can change much with the method, and these results with it.", "The sums count the calculated bands' states within 1.2 eV of the band edges, with BoltzTraP2's limit on the Fermi function's argument (fd._FD_XMAX) set to 60. For the second set, our script finds the mean squared velocity at each energy in bins of 0.005 meV, on up to eight randomly shifted k-meshes.", "BoltzTraP2 interpolated the bands from 2,405 k-points that symmetry leaves distinct, and misses further points in and around the overlap by about 5 meV. The crystal's lattice planes lie up to 15.4 Å apart, so each k-point near a band edge was put on a line of 12 across the zone, at right angles to those planes. As a check, the sums were repeated with lines of half as many, and with a Fourier series that is smoother from one line to the next, and on a coarser mesh of the interpolated bands, each time with other random shifts. That changes the given tables of Seebeck coefficients and conductivities by 1% or less, with a coefficient's size taken as at least 86 μV/K and at most 500.", "If the real crystal has a gap, even HSE06 may leave it too narrow or closed, since the structure was relaxed without one, which can move the bonds that set it.", "The undoped values hang on the overlap, and the coefficient above all on the assumption that electrons and holes have the same relaxation time.", "The highest power factor is sought among the dopings of 10¹⁷ to 10²¹ per cm³ that give the coefficient the carriers' own sign, and leave the Fermi level within 0.5 eV of the overlap. At 300, 600 and 900 K it is still rising at one of those limits. At 300, 600 and 900 K its coefficient is under 100 μV/K in size, so the carriers' own conduction of heat would leave a poor thermoelectric."]}, "run_times": {"this_property": ["r²SCAN+SOC single point with band energies, 15 runs (12 atoms, 300 k-points): from 22 s (bands at 24 k-points) to 6.0 min (bands at 196 k-points) on 16 vCPUs, summing to 30 min.", "BoltzTraP2, band interpolation and Boltzmann transport, 4 runs (12 atoms, 18 bands): from 87 s to 3.1 min (both of those: 2,405 irreducible k-points) on 4 vCPUs (AMD EPYC), summing to 9.4 min.", "Together these used 8.6 vCPU-hours."]}}